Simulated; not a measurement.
{"formula": "Nb3FeN", "space_group": "Cmcm", "property": "plasma frequency and Fermi velocity", "method": {"name": "r²SCAN", "program": "The DFT code and BoltzTraP2 26.3.1", "known_error": "In our tests on 28 metals, its plasma frequencies missed the measured ones by 13% in the median and were mostly too high, most of all in the magnets Fe and FeSn, at 1.7 and 2.6 times the measured."}, "notes": ["BoltzTraP2 interpolated the bands from 900 irreducible k-points. The sums over the Fermi surface are at 300 K, without spin–orbit coupling. The plasma frequency is Drude's, unscreened. All electrons are taken to have one mean free path λ, which isn't calculated. Correlations that make electrons heavier are left out.", "These are the figures of the magnetic order that is given, and can change much with that order.", "The remaining notes are on the crystal's structure and ground state.", "r²SCAN can give a metal moments that are too large, or that the real one lacks, and can choose the wrong order."], "values": {"plasma_frequency_eV": 2.34, "rms_fermi_velocity_1e5_m_per_s": 2.1, "resistivity_times_mean_free_path_1e-16_ohm_m2": 20.9, "lowest_plasma_frequency_eV": 2.18, "highest_plasma_frequency_eV": 2.56, "resistivity_times_mean_free_path_along_best_axis_1e-16_ohm_m2": 17.9, "resistivity_times_mean_free_path_along_worst_axis_1e-16_ohm_m2": 26.0}, "structure": {"cell": {"a": 3.154, "b": 10.672, "c": 8.329}, "sites": [["Nb", "4c", 0, 0.0573, 0.25], ["Nb", "8f", 0, 0.3646, 0.0539], ["Fe", "4c", 0, 0.7437, 0.25], ["N", "4a", 0, 0, 0]], "relaxed_in": "r²SCAN", "starting_structure": "a calculated one from the Alexandria database"}, "ground_state": {"method": "r²SCAN", "program": "dft", "energy_above_hull_meV_per_atom": 78, "magnetic_order": "antiferromagnetic"}, "notes_on_the_results": {"notes": ["The plasma frequency is 2.56 eV along a, 2.25 along c and 2.18 along b, with a root mean square of 2.34. On their own k-mesh, these sums have 0.66 states per eV and atom at the Fermi level.", "The resistivity times λ is 17.9 × 10⁻¹⁶ Ω m² along a, 20.4 along c and 26.0 along b, with a harmonic mean of 20.9."]}, "run_times": {"this_property": ["r²SCAN single point with band energies, 9 runs (20 atoms, 384 k-points, spin-polarised): from 38 s (bands at 60 k-points) to 4.9 min (bands at 320 k-points) on 16 vCPUs, summing to 16 min.", "BoltzTraP2, band interpolation and Boltzmann transport, 4 runs (20 atoms, 28 bands): from 6 s (60 irreducible k-points) to 11 s (900 irreducible k-points) on 4 vCPUs (AMD EPYC), summing to 30 s.", "Together these used 4.3 vCPU-hours."]}}